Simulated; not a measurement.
{"formula": "TiMn3P2", "space_group": "C2/m", "property": "electric field gradients and quadrupole couplings", "method": {"name": "r²SCAN", "program": "dft", "known_error": "In our tests on 74 crystals, none a known magnet or with a U, 83 quadrupole couplings lay typically 10% from the measured ones, but small ones can be far off, and in four salts with nearly degenerate d orbitals Fe's Mössbauer splittings were mostly 1.6 to 3 times too large."}, "notes": ["The gradients are for atoms at rest. Vzz is the tensor's principal value of largest size. A coupling is the size of eQVzz/h, for the isotope's tabulated quadrupole moment Q (Stone, IAEA, INDC(NDS)-0833, 2021). A site's number counts its element's sites in the structure's order.", "The gradients are those of the magnetic state, whose order, uneven filling of the orbitals or slight distortion can give a site a gradient or an asymmetry that the structure's symmetry forbids. Where it makes a site's atoms differ, the largest is given. An NQR line leaves out the hyperfine field of that order, which would split it.", "The remaining notes are on the crystal's structure and ground state.", "r²SCAN can give a metal moments that are too large, or that the real one lacks, and can choose the wrong order."], "values": {"sites": {"Ti1": {"Vzz_1e21_V_per_m2": 5.9, "asymmetry": 0.45, "isotope": "49Ti", "quadrupole_coupling_size_MHz": 35.3, "highest_NQR_line_MHz": 7.4}, "Ti2": {"Vzz_1e21_V_per_m2": -1.07, "asymmetry": 0.68, "isotope": "49Ti", "quadrupole_coupling_size_MHz": 6.41, "highest_NQR_line_MHz": 1.31}, "Mn1": {"Vzz_1e21_V_per_m2": 6.04, "asymmetry": 0.01, "Vzz_axis": "at 73° to its shortest bond (to P)", "isotope": "55Mn", "quadrupole_coupling_size_MHz": 48.2, "highest_NQR_line_MHz": 14.5}, "Mn2": {"Vzz_1e21_V_per_m2": -3.56, "asymmetry": 0.45, "Vzz_axis": "at 79° to its shortest bond (to P)", "isotope": "55Mn", "quadrupole_coupling_size_MHz": 28.4, "highest_NQR_line_MHz": 8.22}, "Mn3": {"Vzz_1e21_V_per_m2": -3.31, "asymmetry": 0.3, "Vzz_axis": "at 20° to its shortest bond (to P)", "isotope": "55Mn", "quadrupole_coupling_size_MHz": 26.4, "highest_NQR_line_MHz": 7.79}, "Mn4": {"Vzz_1e21_V_per_m2": 2.1, "asymmetry": 0.45, "Vzz_axis": "along b", "isotope": "55Mn", "quadrupole_coupling_size_MHz": 16.8, "highest_NQR_line_MHz": 4.85}, "Mn5": {"Vzz_1e21_V_per_m2": 2.49, "asymmetry": 0.06, "Vzz_axis": "at 57° to its shortest bond (to P)", "isotope": "55Mn", "quadrupole_coupling_size_MHz": 19.9, "highest_NQR_line_MHz": 5.97}, "P1": {"Vzz_1e21_V_per_m2": 3.67, "asymmetry": 0.47}, "P2": {"Vzz_1e21_V_per_m2": -2.45, "asymmetry": 0.58}, "P3": {"Vzz_1e21_V_per_m2": 3.62, "asymmetry": 0.59}}}, "structure": {"cell": {"a": 15.372, "b": 3.453, "c": 9.162, "beta": 106.81}, "sites": [["Ti", "2a", 0, 0, 0], ["Ti", "4i", 0.1472, 0, 0.692], ["Mn", "2d", 0, 0.5, 0.5], ["Mn", "4i", 0.0437, 0, 0.3436], ["Mn", "4i", 0.2143, 0, 0.3981], ["Mn", "4i", 0.3208, 0, 0.034], ["Mn", "4i", 0.3846, 0, 0.7976], ["P", "4i", 0.2058, 0, 0.1489], ["P", "4i", 0.3598, 0, 0.5256], ["P", "4i", 0.4561, 0, 0.2078]], "relaxed_in": "r²SCAN", "starting_structure": "a guess, made by putting other elements into a known structure and scaling its cell"}, "ground_state": {"method": "r²SCAN", "program": "dft", "energy_above_hull_meV_per_atom": 165, "magnetic_order": "ferrimagnetic"}, "notes_on_the_results": {"notes": ["By Löwdin's projections, Mn1's d orbitals hold 5.95 electrons, and dxy + dx²−y² − (dxz + dyz)/2 − dz² is +0.10, with z along the axis of Vzz; Mn2's d orbitals hold 5.96 electrons, and dxy + dx²−y² − (dxz + dyz)/2 − dz² is −0.11, with z along the axis of Vzz; Mn3's d orbitals hold 6.05 electrons, and dxy + dx²−y² − (dxz + dyz)/2 − dz² is −0.03, with z along the axis of Vzz. These counts move charge from anions to cations, so they compare only between sites with like neighbours, and to about 0.03 electron. A positive imbalance makes Vzz more positive, but uneven p orbitals, which aren't counted, often outweigh it.", "At Ti1, Ti2, P1, P2 and P3, a coarser mesh of k-points may change the gradient by up to a quarter, or by 0.04 × 10²¹ V/m² where it is small."]}, "run_times": {"this_property": ["r²SCAN single point with electric field gradients, 2 runs (18 atoms, spin-polarised): 59 s (432 k-points) and 2.1 min (972 k-points) on 16 vCPUs (AMD EPYC).", "r²SCAN single point (18 atoms, 432 k-points, spin-polarised): 1.9 min on 16 vCPUs (AMD EPYC).", "Together these used 80 vCPU-minutes."]}}